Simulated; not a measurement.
{"material": "amorphous Ge₂₆Se₇₄", "family": "selector and phase-change alloys", "design": {"base": "Se", "second": "Ge", "second_percent": 26, "third": null, "third_percent": 0, "fourth": null, "fourth_percent": 0}, "nominal_atomic_percent": {"Ge": 26.0, "Se": 74.0}, "method": "One cell of this glass, which learned potentials quenched from the melt and DFT then relaxed. One cell's values scatter about the glass's. The melts were cooled under a load, which was chosen to bring six trial glasses near their measured densities. So fast a quench leaves more disorder than a real glass has, and the composition may really crystallise or unmix. VASP then calculated the cells in r²SCAN+rVV10 at one k-point, without spin. A learned potential proposes how the ions follow a strain or a field, and directions in which it slides are pinned. That can leave one cell's modulus a fifth too high. The moduli are Voigt's averages, an upper bound. Neighbours are counted within 0.4 Å of the sum of their covalent radii but not across four-membered rings, and their means are over the atoms. The mean bond length averages each kind of bond's median. The formation energy is from the elements' crystals and molecules, with no correction. The electrons' responses are plain r²SCAN's. The spectrum is of independent electrons on a finer mesh, with the empty bands raised by HSE06's shift. Tauc's line is fitted where α is 100,000 to 400,000 per cm. The index is at 1550 nm, from that spectrum alone. The index leaves out the defects' absorption, below the Tauc gap or under 0.25 eV in r²SCAN. A nearly gapless cell's index can be a fifth from the others'.", "check_against_measurements": {"summary": "Against measurements on chalcogenide films and glasses, this method's mean error, and its root-mean-square error in a change, were: density 3% low and 4% (32 cases, and 1 with no value); Young's modulus 14% low and 20% (32 cases); index 7% high and 11% (18 cases); dielectric constant κ 4% high and 24% (8 cases, and 2 with no value); Tauc gap 22% low and 29% (27 cases). Over amorphous materials of all sorts, they were 1% high and 2% for 50 bond lengths, and 1% high and 13% for 53 coordination numbers. Between like materials the Tauc gap did no better than predicting no change. There were too few cases to judge dielectric constant κ. No formation energy or thermal conductivity was compared.", "properties": {"density": {"bar": "met", "least_change_taken_as_resolved": "10%"}, "Young's modulus": {"bar": "missed, with an error in a change of 20%, against a bar of 13% and 44% for predicting no change", "least_change_taken_as_resolved": "22%"}, "refractive index": {"bar": "missed, with an error in a change of 11%, against a bar of 3.5% and 22% for predicting no change", "least_change_taken_as_resolved": "13%"}, "mean bond length": {"bar": "missed, with an error in a change of 2.7% among films, against a bar of 2% and 22% for predicting no change", "least_change_taken_as_resolved": "4%"}, "mean coordination number": {"bar": "missed, with an error in a change of 13% (15% among films), against a bar of 10% and 69% for predicting no change", "least_change_taken_as_resolved": "17%"}}, "failed": {"Tauc gap, between like materials": "an error in a change of 29%, against a bar of 9% and 24% for predicting no change"}}, "atoms_in_the_cell": {"Ge": 26, "Se": 74}, "density_g_per_cm3": 4.047, "youngs_modulus_gpa": 12.267, "mean_coordination": 2.52, "mean_bond_length_angstrom": 2.373, "formation_energy_ev_per_atom": -0.16, "static_dielectric_constant": 6.864, "refractive_index": 2.36, "tauc_gap_ev": 1.94, "bulk_modulus_gpa": 10.83, "shear_modulus_gpa": 4.678, "electronic_dielectric_constant": 5.528, "hse06_gap_between_levels_at_gamma_ev": 2.189, "failures": [], "structure_from_the_learned_potential": {"cubic_cell_side_angstrom": 14.691, "positions_angstrom": {"Ge": [[8.423, 14.313, 3.258], [5.778, 4.976, 12.075], [12.068, 6.973, 6.93], [4.52, 3.804, 8.741], [9.436, 13.737, 10.433], [2.719, 12.231, 6.199], [12.762, 12.134, 10.328], [4.917, 9.617, 5.914], [0.511, 13.054, 8.78], [0.736, 0.464, 14.645], [14.388, 8.947, 11.552], [13.797, 8.862, 0.141], [0.341, 6.747, 8.625], [1.569, 0.719, 6.242], [3.296, 13.125, 0.398], [3.75, 5.57, 0.138], [7.313, 1.717, 9.83], [11.879, 2.847, 3.798], [5.475, 9.579, 8.995], [10.615, 11.716, 4.481], [12.068, 10.249, 2.265], [5.981, 12.793, 1.588], [9.598, 8.645, 6.367], [7.87, 10.271, 11.294], [0.355, 3.835, 0.076], [8.834, 3.186, 3.426]], "Se": [[10.116, 0.22, 8.478], [10.262, 14.092, 4.713], [1.014, 10.525, 12.803], [1.712, 5.412, 13.634], [8.493, 11.753, 9.561], [1.775, 5.607, 7.106], [12.929, 11.396, 4.151], [14.129, 2.758, 12.82], [10.502, 2.4, 1.91], [4.851, 3.523, 0.554], [7.504, 7.544, 6.234], [0.315, 2.424, 5.22], [4.734, 5.734, 10.087], [9.562, 9.882, 12.89], [1.215, 2.192, 1.53], [7.945, 0.396, 11.695], [4.927, 1.776, 9.905], [3.229, 10.579, 4.593], [6.017, 3.765, 6.841], [14.056, 8.242, 7.074], [4.528, 13.715, 6.752], [3.457, 13.445, 12.754], [6.115, 11.132, 7.29], [12.7, 10.976, 0.108], [13.107, 4.882, 1.027], [8.147, 8.38, 14.07], [13.335, 4.706, 3.335], [9.413, 6.435, 14.382], [11.258, 13.245, 11.825], [2.175, 5.505, 3.296], [9.743, 10.547, 2.626], [12.53, 9.784, 10.336], [5.052, 5.155, 5.298], [10.329, 7.667, 8.396], [9.703, 11.008, 6.529], [4.59, 0.024, 1.581], [0.93, 13.382, 5.192], [5.212, 6.83, 13.453], [3.824, 0.989, 5.638], [1.014, 13.073, 0.99], [13.202, 1.008, 4.502], [7.278, 8.385, 9.967], [5.856, 10.712, 12.496], [13.212, 0.907, 13.93], [2.205, 0.765, 12.755], [4.098, 8.201, 7.654], [12.929, 12.865, 8.067], [9.686, 6.376, 2.024], [1.332, 0.556, 8.602], [1.45, 9.148, 0.003], [3.634, 3.787, 3.888], [10.196, 3.426, 5.369], [6.959, 12.518, 3.719], [13.386, 5.266, 9.5], [11.1, 7.583, 4.863], [13.236, 7.464, 13.019], [7.149, 1.571, 3.812], [3.575, 6.935, 2.076], [8.162, 4.726, 11.817], [12.558, 4.688, 7.378], [6.389, 8.52, 4.425], [9.071, 14.389, 0.946], [4.313, 10.79, 10.698], [0.17, 12.866, 11.124], [4.389, 11.126, 1.038], [1.897, 11.207, 8.191], [8.286, 3.888, 9.64], [7.892, 0.621, 7.811], [12.956, 8.05, 2.178], [7.717, 12.684, 14.688], [4.803, 2.962, 12.955], [7.784, 5.209, 2.762], [1.462, 7.848, 10.369], [2.191, 3.61, 8.248]]}}, "structure_relaxed_by_dft": {"cubic_cell_side_angstrom": 14.693, "positions_angstrom": {"Ge": [[8.409, 14.341, 3.272], [5.788, 4.987, 12.043], [12.077, 7.011, 6.953], [4.586, 3.77, 8.678], [9.405, 13.715, 10.45], [2.736, 12.219, 6.199], [12.747, 12.15, 10.35], [4.911, 9.591, 5.923], [0.531, 13.05, 8.775], [0.68, 0.457, 0.004], [14.401, 8.959, 11.548], [13.8, 8.81, 0.128], [0.384, 6.758, 8.611], [1.578, 0.717, 6.229], [3.281, 13.119, 0.393], [3.736, 5.564, 0.112], [7.261, 1.68, 9.836], [11.877, 2.88, 3.847], [5.502, 9.579, 9.026], [10.591, 11.745, 4.447], [12.057, 10.271, 2.203], [5.989, 12.809, 1.55], [9.568, 8.644, 6.386], [7.905, 10.249, 11.323], [0.326, 3.839, 0.137], [8.817, 3.22, 3.442]], "Se": [[10.094, 0.218, 8.509], [10.23, 14.105, 4.763], [0.994, 10.544, 12.835], [1.686, 5.364, 13.634], [8.556, 11.69, 9.568], [1.791, 5.646, 7.04], [12.91, 11.436, 4.095], [14.006, 2.784, 12.91], [10.515, 2.451, 1.937], [4.883, 3.543, 0.526], [7.509, 7.481, 6.226], [0.332, 2.444, 5.223], [4.796, 5.71, 10.003], [9.574, 9.85, 12.95], [1.199, 2.198, 1.57], [7.85, 0.325, 11.696], [4.873, 1.732, 9.878], [3.22, 10.549, 4.588], [6.115, 3.701, 6.812], [14.072, 8.284, 7.1], [4.54, 13.71, 6.742], [3.33, 13.435, 12.74], [6.114, 11.112, 7.294], [12.738, 10.952, 0.041], [13.103, 4.904, 1.118], [8.149, 8.314, 14.078], [13.324, 4.765, 3.432], [9.477, 6.401, 14.401], [11.261, 13.303, 11.832], [2.228, 5.425, 3.283], [9.732, 10.621, 2.555], [12.479, 9.801, 10.42], [5.142, 5.058, 5.223], [10.328, 7.679, 8.424], [9.645, 11.016, 6.477], [4.625, 0.061, 1.462], [0.892, 13.357, 5.252], [5.146, 6.854, 13.39], [3.833, 0.955, 5.588], [1.019, 13.095, 1.085], [13.205, 1.033, 4.536], [7.275, 8.354, 10.011], [5.899, 10.737, 12.499], [13.141, 0.907, 14.018], [2.206, 0.806, 12.868], [4.094, 8.204, 7.686], [12.936, 12.874, 8.079], [9.736, 6.394, 2.046], [1.34, 0.56, 8.595], [1.457, 9.103, 14.676], [3.732, 3.714, 3.787], [10.154, 3.399, 5.416], [6.923, 12.558, 3.71], [13.429, 5.287, 9.488], [11.108, 7.64, 4.879], [13.251, 7.424, 12.974], [7.118, 1.599, 3.787], [3.575, 6.921, 2.065], [8.183, 4.719, 11.842], [12.542, 4.713, 7.382], [6.372, 8.457, 4.434], [9.056, 14.465, 0.963], [4.423, 10.953, 10.658], [0.178, 12.839, 11.131], [4.399, 11.12, 1.029], [1.948, 11.217, 8.221], [8.224, 3.864, 9.663], [7.887, 0.62, 7.798], [12.879, 8.038, 2.158], [7.766, 12.716, 14.693], [4.823, 2.979, 12.923], [7.811, 5.288, 2.825], [1.484, 7.885, 10.363], [2.278, 3.604, 8.062]]}}, "run_times": ["melt and quench on a learned NEP in LAMMPS, and an anneal on PET-MAD-S 1.6, 6 runs (100 atoms): 993 to 1,116 s each on 4 vCPUs (AMD EPYC).", "r²SCAN+rVV10 relaxation in VASP, 6 runs (100 atoms): 371 to 2,393 s each on 16 vCPUs (AMD EPYC, Intel Xeon).", "r²SCAN response to a field in VASP, 4 runs (100 atoms): 1,391 to 3,781 s each on 16 vCPUs (AMD EPYC, Intel Xeon).", "r²SCAN+rVV10 force constants in VASP, 4 runs (100 atoms): 448 to 1,057 s each on 16 vCPUs (AMD EPYC, Intel Xeon).", "r²SCAN+rVV10 elastic constants in VASP, 6 runs (100 atoms): 624 to 1,967 s each on 16 vCPUs (AMD EPYC, Intel Xeon).", "HSE06 levels in VASP, 4 runs (100 atoms): 123 to 212 s each on 16 vCPUs (AMD EPYC, Intel Xeon).", "r²SCAN optical spectrum in VASP, 4 runs (100 atoms): 357 to 948 s each on 16 vCPUs (AMD EPYC, Intel Xeon)."]}